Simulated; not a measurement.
{"formula": "Ta2MoSe6", "space_group": "C2/m", "property": "orbital make-up of the electronic states", "method": {"name": "r²SCAN+rVV10, with Löwdin's projections of the states", "program": "our DFT code", "known_error": "In our tests on 61 crystals, our DFT code and VASP agreed within 0.05 eV on a centre and 1 point on a share nine times in ten, but another choice of orbitals often changes a share by 10 to 60% of itself, and typically moves a centre by 0.1 eV, or by 0.3 for an early metal's d and 0.7 for a metal's p."}, "notes": ["Our DFT code projects the states on free atoms' orbitals, made orthogonal by Löwdin's method, and our own script averages over energy, so counts and shares are approximate.", "A shell's centre is the mean energy of the middle 80% of its filled states, over all its element's atoms, and its marks are the means around their 10% and 90% points. Its count includes its share of the bonds, so a formally empty shell has one too.", "Energies are from the Fermi level, and states are counted down to −17 eV. A shell may have gaps between its marks, so its centre is a mean and needn't be a level. Weight in a distant band can pull a mark far out, and the centre too.", "Densities of states are of both spins, and are converged to about 5%, except beside narrow peaks and in dips. Those at the Fermi level are averaged over about 0.1 eV, so beside a steep edge they take in its tail.", "The rest of the states lies in shells that aren't named, such as most elements' outer s, or in no orbital, as between the atoms. Most metals' empty p shells aren't projected on, so their neighbours' counts and shares take in part of that weight.", "These states are calculated without spin–orbit coupling, which would split Se 4p and Ta 5d."], "values": {"filled_shells": {"Ta 5d": {"electrons_per_atom": 3.8, "centre_eV": null, "lower_mark_eV": null, "upper_mark_eV": -0.8}, "Mo 4d": {"electrons_per_atom": 5.3, "centre_eV": -2.64, "lower_mark_eV": -6.8, "upper_mark_eV": -0.5}, "Se 4p": {"electrons_per_atom": 4.3, "centre_eV": -3.32, "lower_mark_eV": -5.4, "upper_mark_eV": -1.2}}, "states_at_the_fermi_level_per_eV_per_atom": 0.29, "mean_states_per_eV_per_atom_in_ranges_from_the_fermi_level": {"−1.5 to 0 eV": 0.52, "−0.3 to 0 eV": 0.31, "0 to 0.3 eV": 0.31, "0 to 1.5 eV": 0.33}, "shares_at_the_fermi_level_percent": {"Se 4p": 44, "Ta 5d": 27, "Mo 4d": 26, "the rest": 3}, "states_at_the_fermi_level_per_eV_per_atom_of_its_element": {"Ta 5d": 0.35, "Mo 4d": 0.68, "Se 4p": 0.19}}, "structure": {"cell": {"a": 16.447, "b": 3.451, "c": 7.513, "beta": 111.26}, "sites": [["Ta", "4i", 0.3527, 0, 0.7082], ["Mo", "2a", 0, 0, 0], ["Se", "4i", 0.1681, 0, 0.0647], ["Se", "4i", 0.1734, 0, 0.567], ["Se", "4i", 0.4912, 0, 0.2504]], "relaxed_in": "r²SCAN+rVV10", "starting_structure": "a calculated one from the Alexandria database"}, "ground_state": {"method": "r²SCAN+rVV10", "program": "our DFT code", "energy_above_hull_meV_per_atom": 50, "magnetic_order": "none"}, "notes_on_the_results": {"notes": ["Part of Ta 5d lies far down, among the s bands, which pull its lower mark down to −9.2 eV, and can pull its centre too, which comes out at −3.35 eV, so neither is given as a value.", "Within 1.5 eV of the Fermi level the density of states, per eV and atom and averaged over about 0.1 eV, is highest (0.85) at −0.95 eV. Within 1.5 eV of the Fermi level it is lowest (0.18) at +0.60 eV."]}, "run_times": {"this_property": ["Our DFT code, r²SCAN+rVV10 single point with density of states (9 atoms, 605 k-points, 4,000-point k-mesh for the density of states): 95 s on 16 vCPUs (AMD EPYC)."]}}